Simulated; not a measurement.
{"formula": "KYHP3O10", "space_group": "P-1", "property": "large polarons", "method": {"name": "r²SCAN, by Fröhlich's model and Feynman's solution of it, from the band masses, the Born charges and the vibrations at Γ", "program": "dft", "known_error": "In our tests on six simple semiconductors and halides, the electrons' coupling lay within 20% of the value that follows from measurements in five (listed by Devreese, arXiv:cond-mat/0004497) and was half of it in CuCl (whose measured phonon we took from memory), and holes, edges of d or f bands and compounds of Pb, Bi or Po weren't tested."}, "notes": ["Masses are in electron masses, at the polar phonons' energy from each band edge, and α is the Fröhlich coupling. The model leaves out short-range forces, which can trap a carrier whatever its α.", "Here k is in the reciprocal vectors of the cell that is given.", "The remaining notes are on the crystal's structure and ground state.", "The gap in r²SCAN is typically 20 to 30% too narrow, by our tests."], "caution": "Some of these results are doubtful; see the notes after them.", "structure": {"cell": {"a": 6.868, "b": 7.643, "c": 8.529, "alpha": 73.44, "beta": 73.69, "gamma": 82.37}, "sites": [["K", "2i", 0.2047, 0.2155, 0.0402], ["Y", "2i", 0.2244, 0.1279, 0.5112], ["H", "2i", 0.3152, 0.7031, 0.0763], ["P", "2i", 0.1471, 0.536, 0.6357], ["P", "2i", 0.3306, 0.7302, 0.8111], ["P", "2i", 0.3317, 0.8104, 0.3411], ["O", "2i", 0.0441, 0.3462, 0.3405], ["O", "2i", 0.1338, 0.9303, 0.3734], ["O", "2i", 0.1352, 0.334, 0.6718], ["O", "2i", 0.1942, 0.8939, 0.7557], ["O", "2i", 0.2581, 0.6456, 0.0061], ["O", "2i", 0.2825, 0.5609, 0.7514], ["O", "2i", 0.282, 0.6013, 0.4463], ["O", "2i", 0.4175, 0.8066, 0.1606], ["O", "2i", 0.4451, 0.2471, 0.2476], ["O", "2i", 0.469, 0.87, 0.4266]], "relaxed_in": "r²SCAN", "starting_structure": "a calculated one from the Materials Cloud three-dimensional crystals database, as copied in the data set Massive Atomic Diversity"}, "values": {"electron_frohlich_coupling": 3.11, "electron_polaron_binding_meV": 184, "electron_polaron_mass_m_e": 1.0, "hole_frohlich_coupling": 9.79, "hole_polaron_binding_meV": null, "hole_polaron_mass_m_e": null, "mean_longitudinal_polar_phonon_meV": 57}, "ground_state": {"method": "r²SCAN", "program": "dft", "energy_above_hull_meV_per_atom": 0, "magnetic_order": "none"}, "notes_on_the_results": {"notes": ["ε∞ is 2.55 and ε₀ is 7.00, and 1/ε∞ − 1/ε₀, as a mean over directions, is 0.248. The longitudinal polar modes that screen most lie between 18 and 160 meV. One mean stands for them only roughly.", "Electrons, at Γ: the conductivity mass is 0.54, and α uses ⟨√m⟩² = 0.54. Summed over the polar modes, α is 3.11, and with a mean phonon of 57 meV the length √(ħ/2mω) is 11.1 Å. The polaron is bound by 184 meV, and its mass is 1.0.", "Holes, at the zone-boundary point k = (0, 0, 0.5): the conductivity mass is 5.0, and α uses ⟨√m⟩² = 5.3. Summed over the polar modes, α is 9.79, and with a mean phonon of 56 meV the length √(ħ/2mω) is 3.6 Å. The polaron is bound by 737 meV, and its mass is 640. The polaron's binding and mass count as no value, since so strongly coupled a carrier may well trap itself and hop, which a large polaron's model doesn't describe."]}, "run_times": {"this_property": ["r²SCAN DFPT Γ-point phonons, permittivity and Born charges with their ground state (32 atoms, 24 k-points, further k-points of its own for the field's response): 86 s on 16 vCPUs (AMD EPYC).", "r²SCAN single point with band energies, 2 runs (32 atoms, 24 k-points, bands at 189 k-points): 18 to 63 s each on 16 vCPUs.", "Together these used 45 vCPU-minutes."]}}